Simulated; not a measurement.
{"formula": "Zr2TlC", "space_group": "P6_3/mmc", "property": "optical response and colour of a metal", "method": {"name": "r²SCAN", "program": "dft", "known_error": "In our tests on 21 metals, its reflectance near 633 nm missed the measured one by 4 percentage points in the median, but by 19 to 28 in copper, TiN and AuAl₂, and in an earlier test by 38 in VN."}, "notes": ["The spectrum is that of independent particles, without local fields or spin–orbit coupling. The free electrons' damping isn't calculated, but taken as 0.1 eV. The transitions between bands are smeared by 0.1 eV, and their lifetimes, which would smooth peaks and dips, are left out.", "A reflectance is a flat surface's at normal incidence, and the colour is that of its mirror reflection in daylight. They and ε are means over polarisations. The film is free-standing and has that mean ε, and the sunlight is AM1.5G. The sphere is far smaller than the wavelength, and a value for a range is a mean over photon energy.", "The lowest plasmon is taken as the first energy at which ε₁ rises through zero with an ε₂ under 2, or under 5 if that zero is sharp. The strongest peak of energy loss can lie far higher. Over 8 eV ε₁ often grazes zero, so the plasmon can be many eV wide, and another zero could have counted. Its energy hasn't been tested against measurement."], "values": {"unscreened_plasma_energy_of_free_electrons_eV": 3.9, "least_unscreened_plasma_energy_over_polarisations_eV": 1.82, "polarisation_of_plasmon_and_onset": "across c", "lowest_plasmon_eV": 15.68, "interband_onset_eV": null, "reflectance_percent": {"450 nm": 47, "550 nm": 52, "633 nm": 52, "650 nm": 52}, "permittivity_at_633_nm": {"ε1": 4.4, "ε2": 21}, "interband_ε2": {"0.5 eV": 20, "0.75 eV": 21, "1 eV": 32, "1.25 eV": 25, "1.5 eV": 19, "2 eV": 20, "3 eV": 11, "5 eV": 9.9}, "colour_CIELAB": {"L*": 77, "a*": -2, "b*": 5, "C*": 5}, "sunlight_absorbed_by_an_opaque_piece_percent": 47, "daylight_through_a_10_nm_film_percent": 23, "width_of_hyperbolic_range_eV": 0.0, "absorption_of_a_small_sphere_in_water_um2_per_um3": {"400 to 700 nm": 16, "700 to 1350 nm": 5.0}, "mean_interband_ε2_from_800_to_2500_nm": 24}, "structure": {"cell": {"a": 3.38, "c": 14.995}, "sites": [["Zr", "4f", "1/3", "2/3", 0.5819], ["Tl", "2c", "1/3", "2/3", 0.25], ["C", "2a", 0, 0, 0]], "relaxed_in": "r²SCAN", "starting_structure": "a calculated one from the Materials Project"}, "ground_state": {"method": "r²SCAN", "program": "dft", "energy_above_hull_meV_per_atom": 0, "magnetic_order": "none"}, "notes_on_the_results": {"notes": ["The free electrons' plasma energy is 3.90 eV (4.6 across c and 1.8 along c). The plasmon is given for light polarised across c, where the crystal conducts best. That polarisation's ε₁ first rises through zero at 0.79 eV, but with an ε₂ of 29 that is too damped to count as a plasmon. The lowest zero that is sharp, or has little loss, is the plasmon at 15.68 eV.", "Up to 8 eV, the mean ε₂ of the transitions between bands has local peaks of 33 at 1.0 eV and 11 at 5.4 eV. For light polarised across c, the ε₂ of the transitions between bands is already over 1 at 0.3 eV, the lowest energy that is looked at, so no onset is given. A clear window, in which it stays under 1 just above the plasmon, is looked for only where the plasmon lies under 5 eV.", "At 633 nm, by axis, ε is −0.11 + 19i across c and 13 + 23i along c. Depending on the polarisation, it reflects 53% across c and 51% along c, a contrast of 2 points.", "The absorption of a small sphere of it in water has no strong, clear peak between 0.5 and 5 eV, but rises to 47 μm² per μm³ by 5 eV. The sphere's plasmon needs ε₁ near −3.5 and a small ε₂.", "From 1.94 eV to 3.05 eV, ε₁ is negative for one polarisation and positive for another, and that is the widest of several such stretches. But to count as hyperbolic it has to be larger in size than ε₂ in both, and no such range is 0.05 eV wide. Within that stretch it comes nearest at 2.72 eV, where ε is −1.3 + 13i across c and 2.0 + 13i along c."]}, "run_times": {"this_property": ["r²SCAN single point with independent-particle optics (8 atoms, 507 k-points, 64 empty bands): 14 min on 4 vCPUs (AMD EPYC)."]}}